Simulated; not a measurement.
{"material": "amorphous SiO₂/largely crystalline HfO₂ with an oxide layer of 75% Pr and 25% Gd", "family": "dipole layers between amorphous silica and largely crystalline hafnia", "design": {"dopant": "Pr", "codopant": "Gd", "share": 25}, "added_cations_1e14_per_cm2": {"Gd": 1.81, "Pr": 5.44}, "method": "Learned potentials made this structure. NEP89 quenched the two films, and PET-MAD relaxed them, and then, with every mass set to 25 u, melted the middle of the stack at 5000 K, held it at 3200 K for 4.5 ps, cooled it to 1400 K in 9 ps and then to 100 K, and relaxed it. r²SCAN in VASP at 420 eV (PAW, Γ point, dipole correction) then relaxed it for up to 12 steps, towards 0.12 eV/Å. Atoms tagged 0 stayed where the potentials put them, and those tagged 2 moved as one body. A threshold shift is the vacuum step of a blank, which is the same stack with a layer of HfO₂, less this stack's. The learned potential is poor for open 4f shells, so it melted Y in place of Gd, and only the DFT relaxation tells the two apart. There Gd is trivalent, with its 4f electrons held in the core, so their levels are left out of the gap. The learned potential is poor for open 4f shells, so it melted La in place of Pr, and only the DFT relaxation tells the two apart. There Pr is trivalent, with its 4f electrons held in the core, so their levels are left out of the gap. Our DFT code has no PAW file of Eu, Gd or Yb with 4f in the core, so VASP calculated these cells. The undoped ones are our DFT code's.", "check_against_measurements": "This method missed its check: for six elements, differences between mean shifts were 0.32 V off, where 0.25 was allowed and predicting no change gives 0.44. That supports a large change's direction, and not its size. The other quantities are unchecked. Measured with Gd alone, in other stacks: about −0.35 V from a cap of unknown dose, though +0.11 V without the gate's silicon overlayer (Caraveo-Frescas et al., Applied Physics Letters, 2012). No measured shift was compared for Pr.", "limits": "There is no silicon channel, gate metal or fixed charge, and the layer was put at the interface by hand. The potentials have no explicit long-range electrostatics. PET-MAD's energies favour large dipoles more than r²SCAN's do, so it probably exaggerates differences between layers. The slab's free faces can set its gap. The melt's height is fixed by an assumed volume for each oxide, which the added thickness mostly repeats.", "note": "This is one small glass. Its step scatters from glass to glass by 0.6 to 1.2 V, depending on the layer, so only the mean of many is a prediction. A state's shares are of its weight inside VASP's PAW spheres, and another division would give other shares.", "caution": "Some of these results are doubtful; see the notes after them.", "zero_of_the_shifts": "The blank only adds HfO₂ to HfO₂, which should shift nothing, yet its vacuum step lies 0.26 ± 0.05 V from that of the stack with no layer, for an unknown cause. So the zero of these shifts is unsure by about that much, and those from the blank were mostly more negative than the measured ones.", "threshold_shift_of_all_cells_V": {"mean": -0.551, "standard_error": 0.065, "cells": 128, "mean_from_the_stack_with_no_layer": -0.287}, "r2SCAN": {"vacuum_step_hafnia_less_silica_eV": -1.165, "slab_gap_eV": 4.123, "highest_filled_state_shares": {"O": 0.92, "Si": 0.0, "Hf": 0.07, "Pr": 0.01, "Gd": 0.0}, "lowest_empty_state_shares": {"O": 0.14, "Si": 0.0, "Hf": 0.86, "Pr": 0.0, "Gd": 0.0}, "threshold_shift_V": -0.174, "largest_force_left_eV_per_angstrom": 2.223, "dopants": {"Gd": {"effective_coordination_number": 4.91, "oxygen_bond_angstrom": 2.243, "share_of_its_oxygens_on_Si": 0.67, "share_of_its_oxygens_on_Hf": 0.56}, "Pr": {"effective_coordination_number": 5.73, "oxygen_bond_angstrom": 2.449, "share_of_its_oxygens_on_Si": 0.58, "share_of_its_oxygens_on_Hf": 0.5}}, "Si_O_Si_bridges": 37, "oxygens_on_one_Si": 22, "O_O_bonds": 0}, "structure_from_the_learned_potentials": {"cell_angstrom": [10.5, 10.5, 30.0], "elements": "O Si O O O O Si O O O Si O O O Si O O Si O Si O Si O O O Si O Si Si O Si Si O O O O Si O O O O O Si O O O O O Si Si Si Si O O O O O O O O Si O O Si Si Si O O Si O Si O Hf O O O Hf Hf Hf O O O Hf Hf O O O Hf Hf O O Hf O O O O Hf O O Hf Hf Hf O O O O O O Hf O Hf O O O O O Hf O Hf Hf O Hf O Hf O O O O O O Hf O Hf O O O O O Hf Hf O O O O O O O Pr O O O O Gd Pr Pr Pr Pr O Gd Pr O O O O", "tags": "10101111011001011011101010001011110111000010000100101010010000010110110022222221112212211212111112211222112221112121212121212121221122121211121111111111111111111111", "positions_angstrom": [[8.743, 2.833, 10.602], [9.276, 6.598, 9.1], [1.213, 9.724, 10.432], [2.996, 5.014, 5.382], [6.915, 1.086, 11.526], [0.691, 0.593, 17.706], [4.249, 5.209, 14.871], [10.362, 9.121, 15.349], [1.563, 6.036, 7.113], [8.471, 6.291, 10.463], [0.246, 0.21, 11.253], [9.256, 2.443, 7.667], [2.486, 1.594, 9.107], [0.756, 3.283, 17.343], [8.118, 1.306, 7.556], [9.264, 0.269, 10.617], [4.966, 9.424, 14.07], [5.619, 5.34, 8.654], [3.413, 9.792, 11.898], [2.754, 9.154, 10.483], [9.105, 2.598, 13.17], [3.418, 9.474, 7.636], [2.274, 9.328, 14.247], [8.483, 7.932, 8.581], [7.64, 4.589, 12.177], [4.455, 5.193, 6.085], [5.246, 6.572, 5.723], [1.819, 4.564, 6.45], [0.653, 9.048, 13.92], [4.248, 5.209, 7.743], [9.032, 3.725, 11.935], [1.617, 2.71, 10.001], [0.774, 3.58, 14.371], [0.465, 7.537, 13.364], [0.328, 7.123, 9.046], [10.298, 4.694, 11.941], [0.916, 1.833, 16.631], [2.448, 3.685, 10.988], [0.644, 3.569, 8.954], [4.739, 2.2, 7.8], [10.146, 8.079, 6.672], [4.772, 8.794, 7.061], [9.81, 2.999, 14.602], [6.522, 4.073, 8.134], [7.016, 1.912, 6.522], [3.622, 9.763, 9.239], [6.17, 6.789, 8.181], [0.24, 10.236, 12.838], [5.922, 2.996, 7.043], [5.887, 7.631, 6.808], [8.033, 1.367, 10.442], [8.675, 8.676, 7.156], [3.85, 7.398, 13.132], [8.685, 10.321, 7.204], [0.904, 1.722, 11.169], [0.257, 4.085, 6.347], [2.465, 3.141, 6.971], [3.126, 4.796, 13.817], [2.119, 8.528, 7.49], [7.323, 1.287, 8.971], [10.026, 3.853, 7.8], [3.101, 0.407, 6.904], [5.366, 3.873, 5.783], [7.11, 5.844, 11.263], [0.922, 7.451, 7.552], [7.431, 5.654, 18.169], [7.472, 8.039, 14.863], [9.201, 5.213, 8.201], [3.568, 8.962, 13.301], [5.855, 5.403, 10.272], [3.167, 1.871, 7.651], [7.318, 8.254, 6.318], [9.668, 2.398, 23.088], [8.313, 9.402, 24.548], [3.062, 5.898, 24.558], [8.312, 5.897, 24.55], [9.68, 5.897, 23.081], [7.011, 4.145, 24.187], [9.68, 9.399, 23.08], [3.842, 10.479, 18.477], [4.171, 2.488, 20.93], [4.679, 1.956, 14.156], [1.766, 7.647, 24.188], [7.018, 7.648, 24.18], [2.288, 1.584, 15.821], [8.254, 0.662, 22.598], [5.863, 2.4, 24.616], [0.602, 5.131, 18.027], [5.532, 9.263, 19.025], [3.004, 4.14, 22.607], [8.788, 0.834, 18.878], [1.758, 0.65, 24.195], [5.922, 2.422, 17.473], [4.252, 9.262, 20.925], [9.302, 6.044, 20.958], [9.586, 9.725, 20.987], [7.736, 0.794, 20.527], [0.61, 2.398, 24.618], [5.533, 4.146, 22.803], [5.569, 2.958, 19.312], [2.591, 3.898, 20.521], [4.428, 5.898, 23.086], [0.284, 4.145, 22.805], [5.872, 5.903, 24.608], [6.062, 4.968, 18.819], [9.776, 8.823, 18.571], [3.017, 7.65, 22.604], [5.532, 0.652, 22.804], [4.416, 2.399, 23.095], [7.182, 9.259, 20.255], [2.871, 7.616, 20.424], [3.535, 5.786, 20.897], [5.874, 9.396, 24.61], [7.494, 7.132, 18.82], [5.543, 7.65, 22.792], [1.782, 1.859, 20.143], [7.011, 0.651, 24.187], [1.773, 9.691, 20.082], [4.428, 9.4, 23.088], [8.81, 7.974, 20.131], [3.054, 2.401, 24.576], [4.257, 5.685, 17.674], [8.255, 4.139, 22.599], [0.214, 0.532, 19.731], [0.621, 5.902, 24.612], [0.675, 4.339, 19.948], [3.062, 9.401, 24.56], [3.718, 3.966, 18.87], [0.284, 0.652, 22.804], [3.003, 0.662, 22.609], [9.078, 4.08, 20.48], [7.323, 2.94, 20.296], [1.76, 4.145, 24.194], [8.305, 2.4, 24.567], [8.795, 4.783, 18.591], [0.295, 7.649, 22.795], [6.237, 9.745, 17.292], [8.268, 7.65, 22.594], [3.34, 0.552, 20.35], [5.832, 7.339, 14.044], [2.348, 5.805, 17.408], [0.62, 9.395, 24.611], [9.67, 2.154, 20.96], [4.239, 7.564, 18.784], [7.146, 5.589, 16.604], [10.296, 6.537, 16.859], [4.348, 6.657, 15.714], [1.863, 5.93, 11.932], [7.15, 1.258, 15.276], [4.445, 4.211, 16.16], [2.693, 7.57, 10.599], [1.302, 7.027, 19.403], [6.231, 0.688, 13.414], [4.552, 0.853, 16.346], [1.181, 8.431, 17.46], [8.452, 10.328, 16.624], [2.508, 2.537, 13.39], [8.794, 4.079, 15.251], [6.654, 3.551, 15.616], [9.197, 6.511, 14.879], [10.047, 1.698, 15.635], [6.666, 7.022, 12.277], [5.8, 0.84, 19.829], [5.751, 5.247, 14.186]]}, "structure_after_r2SCAN": {"cell_angstrom": [10.5, 10.5, 30.0], "elements": "O Si O O O O Si O O O Si O O O Si O O Si O Si O Si O O O Si O Si Si O Si Si O O O O Si O O O O O Si O O O O O Si Si Si Si O O O O O O O O Si O O Si Si Si O O Si O Si O Hf O O O Hf Hf Hf O O O Hf Hf O O O Hf Hf O O Hf O O O O Hf O O Hf Hf Hf O O O O O O Hf O Hf O O O O O Hf O Hf Hf O Hf O Hf O O O O O O Hf O Hf O O O O O Hf Hf O O O O O O O Pr O O O O Gd Pr Pr Pr Pr O Gd Pr O O O O", "tags": "10101111011001011011101010001011110111000010000100101010010000010110110022222221112212211212111112211222112221112121212121212121221122121211121111111111111111111111", "positions_angstrom": [[8.715, 2.76, 10.512], [9.276, 6.598, 9.1], [1.206, 9.643, 10.335], [2.996, 5.014, 5.382], [6.935, 0.947, 11.549], [0.132, 0.099, 17.299], [3.645, 5.253, 14.482], [10.011, 8.905, 14.967], [1.563, 6.036, 7.113], [8.441, 6.281, 10.462], [0.225, 0.145, 11.116], [9.256, 2.443, 7.667], [2.486, 1.594, 9.107], [0.137, 2.73, 17.164], [8.118, 1.306, 7.556], [9.267, 0.201, 10.443], [4.699, 9.115, 14.008], [5.619, 5.34, 8.654], [3.371, 9.56, 11.848], [2.728, 9.048, 10.38], [9.106, 2.456, 13.027], [3.418, 9.474, 7.636], [2.036, 9.011, 14.086], [8.483, 7.932, 8.581], [7.657, 4.509, 12.142], [4.455, 5.193, 6.085], [5.246, 6.572, 5.723], [1.819, 4.564, 6.45], [0.418, 8.875, 13.642], [4.248, 5.209, 7.743], [9.008, 3.607, 11.844], [1.601, 2.684, 9.98], [0.024, 3.74, 14.721], [0.232, 7.442, 12.896], [0.328, 7.123, 9.046], [10.276, 4.56, 11.943], [0.312, 1.382, 16.31], [2.386, 3.68, 10.951], [0.644, 3.569, 8.954], [4.739, 2.2, 7.8], [10.146, 8.079, 6.672], [4.772, 8.794, 7.061], [9.2, 2.859, 14.6], [6.522, 4.073, 8.134], [7.016, 1.912, 6.522], [3.622, 9.763, 9.239], [6.17, 6.789, 8.181], [0.165, 10.185, 12.677], [5.922, 2.996, 7.043], [5.887, 7.631, 6.808], [8.015, 1.28, 10.442], [8.675, 8.676, 7.156], [3.609, 7.081, 12.917], [8.685, 10.321, 7.204], [0.86, 1.672, 11.098], [0.257, 4.085, 6.347], [2.465, 3.141, 6.971], [2.365, 4.914, 13.595], [2.119, 8.528, 7.49], [7.323, 1.287, 8.971], [10.026, 3.853, 7.8], [3.101, 0.407, 6.904], [5.366, 3.873, 5.783], [7.082, 5.787, 11.275], [0.922, 7.451, 7.552], [6.722, 5.462, 17.528], [7.32, 7.952, 14.719], [9.201, 5.213, 8.201], [3.363, 8.615, 13.212], [5.84, 5.381, 10.272], [3.167, 1.871, 7.651], [7.318, 8.254, 6.318], [8.912, 2.098, 22.483], [7.557, 9.102, 23.944], [2.306, 5.597, 23.954], [7.557, 5.597, 23.945], [8.925, 5.596, 22.476], [6.256, 3.845, 23.582], [8.925, 9.099, 22.475], [3.163, 10.135, 17.914], [3.465, 2.178, 20.343], [4.014, 1.889, 13.691], [1.01, 7.347, 23.583], [6.262, 7.348, 23.575], [1.636, 1.28, 15.397], [7.498, 0.362, 21.993], [5.107, 2.1, 24.011], [-0.126, 4.708, 17.326], [4.853, 8.925, 18.515], [2.249, 3.84, 22.002], [8.15, 0.506, 18.314], [1.002, 0.35, 23.59], [5.025, 2.057, 16.849], [3.551, 8.996, 20.372], [8.533, 5.726, 20.38], [8.882, 9.408, 20.407], [7.039, 0.521, 19.91], [-0.145, 2.098, 24.013], [4.778, 3.845, 22.198], [4.844, 2.624, 18.692], [1.839, 3.586, 19.938], [3.673, 5.598, 22.481], [-0.471, 3.845, 22.2], [5.117, 5.603, 24.003], [5.389, 4.612, 18.046], [8.915, 8.406, 17.961], [2.261, 7.35, 21.999], [4.776, 0.352, 22.199], [3.66, 2.099, 22.49], [6.476, 9.004, 19.74], [2.136, 7.341, 19.896], [2.85, 5.487, 20.301], [5.118, 9.096, 24.005], [6.618, 6.845, 18.355], [4.788, 7.349, 22.187], [1.074, 1.575, 19.672], [6.255, 0.35, 23.582], [1.075, 9.399, 19.582], [3.672, 9.099, 22.483], [8.05, 7.666, 19.567], [2.298, 2.101, 23.971], [3.508, 5.421, 17.304], [7.499, 3.839, 21.994], [-0.478, 0.265, 19.271], [-0.135, 5.601, 24.007], [-0.054, 4.1, 19.349], [2.306, 9.101, 23.955], [3.022, 3.653, 18.344], [-0.471, 0.352, 22.2], [2.248, 0.361, 22.004], [8.361, 3.81, 19.83], [6.625, 2.666, 19.61], [1.004, 3.845, 23.59], [7.549, 2.1, 23.962], [8.085, 4.587, 17.942], [-0.461, 7.348, 22.19], [5.587, 9.334, 16.787], [7.512, 7.35, 21.989], [2.644, 0.253, 19.768], [5.66, 7.083, 14.207], [1.612, 5.534, 16.964], [-0.135, 9.095, 24.006], [8.922, 1.87, 20.381], [3.49, 7.303, 18.292], [6.475, 5.655, 15.943], [9.65, 6.225, 16.27], [3.833, 6.58, 15.481], [1.747, 5.919, 11.586], [6.339, 0.874, 14.715], [3.698, 4.122, 15.683], [2.778, 7.478, 10.289], [0.548, 6.752, 18.973], [5.46, 0.482, 12.803], [3.944, 0.313, 15.767], [0.456, 8.089, 17.064], [7.807, 9.893, 16.021], [1.772, 2.695, 13.394], [7.942, 3.744, 14.993], [5.76, 3.16, 14.998], [8.929, 6.254, 14.183], [9.412, 1.4, 15.361], [6.664, 6.821, 12.424], [5.111, 0.554, 19.209], [5.112, 5.079, 13.792]]}, "notes_on_the_results": {"known_limit": "Where our DFT code holds a lanthanide's 4f shell in the core, it uses pslibrary's PAW files with an added f projector. That projector was set by agreement with VASP, so a repeat in VASP isn't wholly independent. "}, "run_times": ["melt and quench of 2 cells with the learned potential PET-MAD, 64 runs (164 atoms): 1,934 to 5,823 s each on 4 vCPUs (AMD EPYC, Intel Xeon).", "r²SCAN relaxation in VASP, 128 runs (164 atoms): 898 to 4,539 s each on 16 vCPUs (AMD EPYC, Intel Xeon).", "HSE06 single point in VASP, 4 runs (164 atoms): 1,324 to 2,390 s each on 16 vCPUs (AMD EPYC, Intel Xeon)."]}